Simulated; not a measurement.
{"material": "Al0.75Sc0.25N with O on 6.25% of the anion sites and compensating vacancies on 2.08% of the cation sites, as a (0001) film at -1% biaxial strain", "series": ["Al0.75Sc0.25N with 3 O on anion sites and 1 cation vacancy, in a cell of 48 formula units, as a film: the strain changes"], "method": "Plane-wave PAW DFT in our DFT code, with static nuclei, in a neutral periodic cell of 48 formula units, Al35Sc12N45O3. Structures were searched with the learned potential PET-MAD, which also proposed the steps, and relaxed on r²SCAN+rVV10's forces at the k-point (¼, ¼, ¼). Values in r²SCAN, PBEsol and LDA are each relaxed again in that functional, on its own lattice, and HSE06's are single points on the r²SCAN+rVV10 structures. Energies, gaps and charges are taken on four k-points that include Γ, after a search for lower electronic states, which also tries spin in the main method, and in the others if the gap is narrow. A gap is between the last filled and the first empty level there, a defect's included. The smooth cutoff is centred at 570 eV, or 510 eV in HSE06. The film is a bulk cell with no surfaces, whose plane is held at this strain from the same composition's stress-free wurtzite phase (positive is tensile). Its height is free. The cations are in one fixed quasi-random arrangement. Coordinations are Hoppe's effective ones, with their weighted bond lengths. PET-MAD tried each compensating vacancy or guest anion on each site in turn, separately in each stress-free phase. The layered structure is the wurtzite's own cell, relaxed with each column's mean buckling held at zero, so it needn't be a minimum. Two cells' levels are lined up by the mean electrostatic potential at their N atoms. There is no vibrational, surface or interface energy.", "known_errors": ["The checks against measurements give mean differences, for r²SCAN+rVV10 unless another method is named. Our marks were set beforehand. A value's is in brackets, and changes between compositions or stresses have to be within 50% of their size, with 80% going the right way.", "The lattice constant a, against AlScN and GaScN films: 0.8% off on 13 values (mark 1%); the changes are 31% off; 9 of 9 go the right way. This met our marks.", "The ratio c/a, against AlScN, AlBN, GaScN and ZnMgO films: 0.9% off on 20 values (mark 1.5%); the changes are 33% off; 12 of 12 go the right way. This met our marks.", "The HSE06 gap, against AlScN, AlBN, AlYN and ZnMgO films: 12% off on 13 values (mark 10%); the changes are 39% off; 7 of 8 go the right way. This missed our marks.", "The dopant's share past which rock salt is lower than wurtzite, against where it first appears in films: 33% off on 4 values (mark 25%). This missed our marks. It's 49% against 35 to 40% in AlScN, 37% against 58% in ZnMgO, and 19% against 30% in AlCrN.", "Other dopants weren't checked, nor the effects of vacancies or strain.", "VASP's r²SCAN+rVV10 differs by 1% on 7 energies (of 339 meV per formula unit on average).", "In undoped crystals, on 33 energies (of 350 meV per formula unit on average), the differences from the RPA are 3% for r²SCAN+rVV10, 5% for r²SCAN, 9% for PBEsol, 6% for LDA and 4% for HSE06.", "A doped cell's stress-free phases are searched twice, the second time harder. So a lower form may remain.", "Another quasi-random arrangement of the dopants changed 36 energies between phases by 5% on average, and 27 meV per formula unit at most."], "energy_over_the_wurtzite_phase_meV_per_formula_unit": {"layered hexagonal (held flat)": {"r²SCAN+rVV10": 352.0, "r²SCAN": 359.7, "PBEsol": 308.7, "LDA": 308.8, "HSE06": 351.8, "methods_agree_on_the_sign": "yes"}}, "lowest_of_these": {"r²SCAN+rVV10": "wurtzite", "r²SCAN": "wurtzite", "PBEsol": "wurtzite", "LDA": "wurtzite", "HSE06": "wurtzite"}, "changes": {"from": "Al0.75Sc0.25N with O on 6.25% of the anion sites and compensating vacancies on 2.08% of the cation sites, as a (0001) film at 0% biaxial strain", "the layered hexagonal (held flat) phase's energy over the wurtzite phase's, in meV per formula unit": {"r²SCAN+rVV10": 69.1, "r²SCAN": 67.9, "PBEsol": 67.0, "LDA": 69.8, "HSE06": 68.0, "methods_agree_on_the_sign": "yes"}, "the wurtzite phase's gap, in eV": {"r²SCAN+rVV10": 0.05, "r²SCAN": 0.05, "PBEsol": 0.06, "LDA": 0.06, "HSE06": 0.04, "methods_agree_on_the_sign": "yes"}, "the wurtzite phase's last filled and first empty levels, in eV": {"HSE06": [-0.02, 0.02]}}, "phases": {"wurtzite": {"search": "PET-MAD relaxed 17 starts, of which 17 kept this phase, and r²SCAN+rVV10 refined 1.", "r²SCAN+rVV10": {"a_A": 3.189, "c_A": 5.047, "c_over_a": 1.583, "mean_u": 0.3889, "least_and_most_buckling_of_a_column_A": [0.08, 0.67], "volume_per_cation_site_A3": 22.23, "by_element": {"Al": {"coordination": 4.0, "bond_A": 1.887, "bader_charge_e": 2.5}, "Sc": {"coordination": 4.1, "bond_A": 2.064, "bader_charge_e": 1.9}, "N": {"coordination": 3.8, "bond_A": 1.919, "bader_charge_e": -2.34}, "O": {"coordination": 2.8, "bond_A": 1.869, "bader_charge_e": -1.59}}, "mean_stress_in_the_plane_GPa": -3.6}, "r²SCAN": {"a_A": 3.193, "c_A": 5.058}, "PBEsol": {"a_A": 3.196, "c_A": 5.044}, "LDA": {"a_A": 3.171, "c_A": 4.998}, "gap_eV": {"r²SCAN+rVV10": 3.78, "r²SCAN": 3.79, "PBEsol": 3.31, "LDA": 3.3, "HSE06": 4.66}, "lowest_sites_found": [{"what": "cation vacancy", "bonded_sites": ["N", "O", "O", "O"]}, {"what": "O", "bonded_sites": ["Al", "Al", "Al", "vacancy"], "nearest_vacancy_A": 1.9}, {"what": "O", "bonded_sites": ["Al", "Sc", "Sc", "vacancy"], "nearest_vacancy_A": 1.9}, {"what": "O", "bonded_sites": ["Al", "Sc", "Sc", "vacancy"], "nearest_vacancy_A": 1.9}]}, "layered hexagonal (held flat)": {"r²SCAN+rVV10": {"a_A": 3.189, "c_A": 4.517, "c_over_a": 1.417, "mean_u": 0.5, "least_and_most_buckling_of_a_column_A": [0.0, 0.0], "volume_per_cation_site_A3": 19.89, "by_element": {"Al": {"coordination": 3.3, "bond_A": 1.818, "bader_charge_e": 2.52}, "Sc": {"coordination": 4.3, "bond_A": 2.019, "bader_charge_e": 1.86}, "N": {"coordination": 3.4, "bond_A": 1.857, "bader_charge_e": -2.35}, "O": {"coordination": 2.3, "bond_A": 1.822, "bader_charge_e": -1.6}}, "mean_stress_in_the_plane_GPa": -32.7}, "r²SCAN": {"a_A": 3.193, "c_A": 4.538}, "PBEsol": {"a_A": 3.196, "c_A": 4.497}, "LDA": {"a_A": 3.171, "c_A": 4.441}, "gap_eV": {"r²SCAN+rVV10": 2.27, "r²SCAN": 2.31, "PBEsol": 1.83, "LDA": 1.76, "HSE06": 3.08}, "last_filled_and_first_empty_levels'_shifts_from_the_wurtzite_phase_eV": {"HSE06": [1.16, -0.41]}}}, "r²SCAN+rVV10_structure_of_the_wurtzite_phase": {"cell_A": [[9.567, 0.0, 0.0], [0.0, 11.047, 0.0], [0.0, 0.0, 10.094]], "fractional_positions": {"Al": "0.9989 0.0015 0.0007; 0.1552 0.2507 0.0015; 0.9982 0.1633 0.2510; 0.1636 0.4141 0.2543; 0.9932 0.0002 0.5020; 0.1507 0.2509 0.5021; 0.9919 0.1667 0.7524; 0.1534 0.4137 0.7486; 0.9968 0.4980 0.9977; 0.0040 0.6688 0.2516; 0.1577 0.9182 0.2555; 0.9924 0.4981 0.5055; 0.1548 0.7526 0.5062; 0.9913 0.6641 0.7480; 0.1586 0.9186 0.7483; 0.3287 0.1750 0.2616; 0.5049 0.4107 0.2677; 0.5091 0.2460 0.5013; 0.5067 0.7528 0.9939; 0.5063 0.9203 0.2560; 0.5124 0.7519 0.5071; 0.5061 0.9150 0.7466; 0.8335 0.2488 0.0002; 0.6689 0.1615 0.2581; 0.6748 0.9972 0.5035; 0.8329 0.2491 0.5044; 0.6733 0.1647 0.7488; 0.8358 0.4162 0.7540; 0.6707 0.5041 0.9978; 0.8407 0.7486 0.9992; 0.8382 0.9178 0.2537; 0.6775 0.5018 0.5080; 0.8347 0.7495 0.5015; 0.6783 0.6711 0.7531; 0.8395 0.9148 0.7484", "Sc": "0.1656 0.7469 0.9906; 0.3320 0.0036 0.0062; 0.4994 0.2647 0.0051; 0.3323 0.9947 0.4844; 0.3260 0.1649 0.7375; 0.5038 0.4181 0.7360; 0.3340 0.6700 0.2555; 0.3259 0.4914 0.4798; 0.3336 0.6683 0.7313; 0.6750 0.9988 0.9955; 0.8375 0.4132 0.2456; 0.6680 0.6693 0.2419", "N": "0.9999 0.0019 0.1904; 0.1613 0.2506 0.1910; 0.9937 0.1624 0.4401; 0.1369 0.4069 0.4390; 0.9974 0.0045 0.6901; 0.1436 0.2541 0.6883; 0.9948 0.1655 0.9422; 0.0161 0.5080 0.1824; 0.1582 0.7585 0.1948; 0.9974 0.6623 0.4425; 0.1453 0.9110 0.4412; 0.9955 0.5007 0.6939; 0.1459 0.7558 0.6959; 0.9887 0.6547 0.9337; 0.1569 0.9248 0.9354; 0.3314 0.0043 0.2232; 0.5014 0.2461 0.2120; 0.3280 0.1842 0.4523; 0.5234 0.4097 0.4583; 0.3325 0.9821 0.6928; 0.5131 0.2388 0.6876; 0.3207 0.1809 0.9437; 0.3359 0.4874 0.2528; 0.4989 0.7667 0.1790; 0.3334 0.6846 0.4689; 0.5201 0.9101 0.4418; 0.3139 0.4887 0.6906; 0.5221 0.7538 0.6921; 0.5012 0.9112 0.9324; 0.6704 0.9993 0.2023; 0.8321 0.2351 0.1882; 0.6719 0.1613 0.4463; 0.8324 0.4140 0.4509; 0.6737 0.9990 0.6955; 0.8323 0.2517 0.6935; 0.6729 0.1750 0.9351; 0.8328 0.4149 0.9477; 0.6535 0.4909 0.1828; 0.8488 0.7568 0.1873; 0.6708 0.6641 0.4479; 0.8350 0.9136 0.4431; 0.6855 0.5107 0.6947; 0.8363 0.7528 0.6896; 0.6723 0.6689 0.9464; 0.8504 0.9076 0.9355", "O": "0.1340 0.4021 0.9309; 0.5230 0.4290 0.9325; 0.3508 0.6821 0.9343"}}, "run_times": ["one phase's search with PET-MAD, and its r²SCAN+rVV10 relaxations in our DFT code, 2 runs (95 atoms): 926 to 4,198 s each on 4 vCPUs (AMD EPYC).", "one phase's r²SCAN+rVV10 relaxations in our DFT code as a clamped film, with starts and steps from PET-MAD (95 atoms): 137 s on 8 vCPUs (Intel Xeon).", "one route's r²SCAN+rVV10 relaxations and elastic bands in our DFT code, with starts and steps from PET-MAD (95 atoms): 517 s on 8 vCPUs (AMD EPYC 9755).", "r²SCAN+rVV10 single points in our DFT code, with a search for lower electronic states and Bader charges (95 atoms): 551 s on 8 vCPUs (AMD EPYC 9755).", "the phases, bands and saddle relaxed again in r²SCAN, in our DFT code, with steps from PET-MAD (95 atoms): 417 s on 8 vCPUs (AMD EPYC 9755).", "r²SCAN single points in our DFT code, with a search for lower electronic states (95 atoms): 254 s on 8 vCPUs (AMD EPYC 9755).", "the phases, bands and saddle relaxed again in PBEsol, in our DFT code, with steps from PET-MAD (95 atoms): 332 s on 8 vCPUs (AMD EPYC 9755).", "PBEsol single points in our DFT code, with a search for lower electronic states (95 atoms): 42 s on 8 vCPUs (AMD EPYC 9755).", "the phases, bands and saddle relaxed again in LDA, in our DFT code, with steps from PET-MAD (95 atoms): 432 s on 8 vCPUs (AMD EPYC 9755).", "LDA single points in our DFT code, with a search for lower electronic states (95 atoms): 59 s on 8 vCPUs (AMD EPYC 9755).", "HSE06 single points in our DFT code, with a search for lower electronic states (95 atoms): 26 s on one H100."]}